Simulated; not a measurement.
{"formula": "CeSiO4", "space_group": "I4_1/amd", "property": "point defect", "of": {"defect": "Nb on Ce's site"}, "method": {"name": "HSE06 supercell at one k-point, with the atoms held where r²SCAN left them after a search in PBEsol, and corrected for its size", "program": "VASP 6.6.1, with our DFT code for the band gap and the permittivities, and pydefect 0.10.1 for the correction"}, "notes": ["Charges from +1 to −1 were calculated, in a supercell of 72 atoms whose images lie 9.9 Å apart. There, at one mean-value k-point, away from Γ, VASP relaxed ten defect structures with PBEsol, and then, with r²SCAN, the best at each charge that the defect held. A relaxation stops, often at its first step in the second functional, once it is predicted to gain under 4 meV more in the first or 8 meV in the second, and that gain is counted. One that runs out of steps may have up to 50 meV left. The size correction (after Kumagai and Oba) uses a static permittivity of 16 to 22 by axis.", "Only the nearest neighbours are listed, so longer bonds may be left out.", "The remaining notes are on the crystal's structure and ground state.", "The gap in r²SCAN is typically 20 to 30% too narrow, by our tests."], "caution": "Some of these results are doubtful; see the notes after them.", "structure": {"origin_choice": 2, "cell": {"a": 6.996, "c": 6.234}, "sites": [["Ce", "4a", 0, 0.75, 0.125], ["Si", "4b", 0, 0.25, 0.375], ["O", "16h", 0, 0.0712, 0.2066]], "relaxed_in": "r²SCAN", "starting_structure": "a measured one from the Crystallography Open Database"}, "values": {"host_band_gap_eV": 3.18, "stable_charges": [1, 0], "further_charges_may_be_stable": true, "transition_levels": [{"charges": "+1/0", "above_valence_band_eV": null, "below_conduction_band_eV": null}]}, "ground_state": {"method": "r²SCAN", "program": "our DFT code", "energy_above_hull_meV_per_atom": 22, "magnetic_order": "none"}, "notes_on_the_results": {"notes": ["VASP then ran HSE06 on two of the defect's structures and on the perfect cell, with the atoms held. Those are the states that were stable in r²SCAN or might become so, with any other spin that lay lowest in PBEsol but that neither of the two could hold, and the hybrid hasn't tested any other charge. The valence-band top is the perfect cell's highest level, moved by r²SCAN's step from its k-point to the true top, and the gap of 3.2 eV is HSE06's by our DFT code.", "As the Fermi level rises through the gap, the defect's charge goes from +1 to 0. (+1/0) isn't settled: at a charge of 0, the study in r²SCAN, with self-interaction taken out, traps its electron, and the hybrid binds it less than that study does, and by under 0.6 eV if at all, on a structure from that study. It isn't known whether the defect can turn negative.", "Counting from the valence-band top, the study from r²SCAN's energies, in the same gap, has (+1/0) at 2.48 eV. That study's energy at a charge of 0 isn't plain r²SCAN's, whose self-interaction tends to spread a carrier. The trapped electron's energy is taken from its orbital, as calculated in the same structure without that carrier.", "At a charge of +1, it has 8 O at 2.11 to 2.23 Å, where Ce had 8 O at 2.30 to 2.42 Å.", "In HSE06 some of the charge is in a band at a charge of 0, so that state is left out.", "With self-interaction taken out, the study in r²SCAN traps an electron 0.70 eV from the conduction-band bottom, at a charge of 0. Methods can differ by half an eV or more on such a carrier, even on one structure.", "Where Nb has a partly filled d or f shell, its levels are less sure, since its structures and spins come from semilocal functionals, and a hybrid too can misplace such a shell. Much of the conduction-band bottom lies on Ce, whose 4f levels r²SCAN misplaces, so the defect's levels are less sure than usual. At a charge of −1 the extra electrons spread widely from each of the search's usual starting structures that settled in PBEsol, whose conduction band lies too low. A DX centre isn't ruled out.", "These further numbers aren't settled. A state at a charge of 0 isn't counted, since some of the charge is in a band. If it is counted, then by HSE06's own states, at +1 and 0, (+1/0) lies 0.63 eV below the conduction-band bottom. The energy of so spread an electron depends on the cell. At its one k-point, the perfect crystal's lowest empty level lies 0.00 eV above the conduction-band bottom, and the electron gains up to 0.14 eV by exchange with itself.", "No starting structure put a second electron into the first one's distortion, so a state with two may lie lower than any here, which would deepen its level or add one.", "HSE06 often makes so wide a gap too narrow, by a few tenths of an eV or, in the widest, by over 2 eV, so levels may lie further from one edge or both than is given, and one just inside the true gap may be missed."], "on_the_method": {"known_error": "Twenty donors' levels were 0.13 eV from measured ones on average, but the eight deeper than 0.1 eV were 0.3 off and the worst 1.2."}}, "run_times": {"this_property": ["Our DFT code, r²SCAN single point (12 atoms, 4×4×4 k-mesh): 7 s on 4 vCPUs (Intel Xeon 6975P-C).", "Our DFT code, HSE06 single point with band energies (12 atoms, 4×4×4 k-mesh, bands at 3 k-points): 31 s on 16 vCPUs (Intel Xeon).", "Our DFT code, r²SCAN single point with band energies (12 atoms, 5×5×5 k-mesh, bands at 4 k-points): 8 s on 4 vCPUs (Intel Xeon).", "Our DFT code, r²SCAN DFPT Γ-point phonons, permittivity and Born charges with their ground state (12 atoms, 5×5×5 k-mesh, 6×6×6 k-mesh for the field's response in a reduced basis, 12×12×12 k-mesh for the sum of the electric susceptibility): 4.5 min on 16 vCPUs (Intel Xeon).", "pydefect, finite-size charge corrections, 16 runs: 1 to 3 s each on 4 vCPUs (AMD EPYC), summing to 36 s.", "Its runs, timed or not, include those on the perfect crystal, and the semilocal search for the defect's structures."]}}